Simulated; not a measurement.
{"formula": "Li2TaN2F", "space_group": "Pmmn", "property": "refractive index and optical absorption", "method": {"name": "r²SCAN by independent particles, moved to HSE06's gap, without excitons, local fields, phonons or spin–orbit coupling", "program": "dft", "known_error": "In our tests on 54 crystals with direct gaps over 1.2 eV, it missed the refractive index measured below the gap by 3% on average, while Abbe numbers were about a quarter too high, and absorption near the edge was often only half the measured."}, "notes": ["The onsets share the error of HSE06's gap. We have no test on such crystals, and in our tests on other compounds of early transition metals HSE06 was usually wider than the measured gap, mostly an edge of absorption, by 0.4 to 1.0 eV.", "Coordinates of k are in the reciprocal axes of the conventional cell.", "The remaining notes are on the crystal's structure and ground state.", "The gap in r²SCAN is typically 20 to 30% too narrow, by our tests."], "structure": {"origin_choice": 2, "cell": {"a": 3.071, "b": 4.082, "c": 9.319}, "sites": [["Li", "2a", 0.25, 0.25, 0.079], ["Li", "2a", 0.25, 0.25, 0.7867], ["Ta", "2a", 0.25, 0.25, 0.3922], ["N", "2b", 0.25, 0.75, 0.4334], ["N", "2b", 0.25, 0.75, 0.7422], ["F", "2b", 0.25, 0.75, 0.0716]], "relaxed_in": "r²SCAN", "starting_structure": "a calculated one, made by putting other elements into a structure from the Materials Project or the Crystallography Open Database and relaxing it with the learned potential PET-OMat"}, "values": {"refractive_index_at_long_wavelengths": 2.44, "electronic_permittivity": 5.96, "refractive_index_at_589_nm": 2.6, "refractive_index_at_589_nm_by_polarisation": {"along a": 2.77, "along b": 2.7, "along c": 2.29}, "birefringence_at_long_wavelengths": 0.387, "birefringence_at_589_nm": 0.476, "abbe_number": 10, "onset_of_direct_absorption_at_1_per_μm_eV": 2.8, "onset_above_band_gap_eV": 0.04, "onset_of_direct_absorption_at_10_per_μm_eV": 3.76, "direct_absorption_at_589_nm_per_μm": 0, "efficiency_of_an_ideal_solar_cell_0.5_μm_thick_by_direct_absorption_percent": 6.9}, "ground_state": {"method": "r²SCAN", "program": "dft", "energy_above_hull_meV_per_atom": 26, "magnetic_order": "none"}, "notes_on_the_results": {"notes": ["Every transition is moved up by 0.67 eV, which makes the least direct gap 2.80 eV, as in HSE06. The band gap in HSE06 is 2.76 eV, and without phonons nothing is absorbed between the two.", "The transition across r²SCAN's least direct gap, at the zone-boundary point k = (0, 0, 0.5), is allowed: its Kane energy 2|p|²/m is 2.46 eV, as a mean over polarisations (0.00 along a, 7.4 along b and 0.00 along c).", "Some polarisation reaches 1 per μm at 2.80 eV, and at 3.85 eV all of them do, a spread of 1.06 eV. By axis, it is first reached at 3.32 eV along a, 2.80 eV along b and 3.85 eV along c.", "Up to 10 eV, the mean ε₂, smoothed by 0.1 eV, has peaks of 7.9 at 4.6 eV, 7.0 at 6.4 eV and 5.2 at 9.2 eV.", "Sunlight (AM1.5G) offers 3.4 mA/cm² above the band gap of 2.76 eV, of which a film 500 nm thick on a mirror, with no reflection at its front, absorbs 3.1. With only the radiative loss of a perfect absorber with that gap, a film's efficiency would be 6.9%."]}, "run_times": {"this_property": ["HSE06 single point with band energies (12 atoms, 72 k-points, bands at 3 k-points): 15 s on 16 vCPUs (Intel Xeon).", "r²SCAN single point with independent-particle optics (12 atoms, 140 k-points, 70-point k-mesh for the optics, 76 bands, k·p interpolation between the k-points): 45 s on 4 vCPUs (Intel Xeon).", "r²SCAN single point with independent-particle optics (12 atoms, 140 k-points, 1 k-point for the optics, 27 empty bands): 23 s on 4 vCPUs (Intel Xeon).", "Together these used 8.5 vCPU-minutes."]}}